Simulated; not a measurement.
{"formula": "La6FeBi2", "space_group": "Fm-3m", "property": "orbital make-up of the electronic states", "method": {"name": "r²SCAN+rVV10, with Löwdin's projections of the states", "program": "our DFT code", "known_error": "In our tests on 61 crystals, our DFT code and VASP agreed within 0.05 eV on a centre and 1 point on a share nine times in ten, but another choice of orbitals often changes a share by 10 to 60% of itself, and typically moves a centre by 0.1 eV, or by 0.3 for an early metal's d and 0.7 for a metal's p."}, "notes": ["Our DFT code projects the states on free atoms' orbitals, made orthogonal by Löwdin's method, and our own script averages over energy, so counts and shares are approximate.", "A shell's centre is the mean energy of the middle 80% of its filled states, over all its element's atoms, and its marks are the means around their 10% and 90% points. Its count includes its share of the bonds, so a formally empty shell has one too.", "Energies are from the Fermi level, and states are counted down to −12 eV, or −17 for La 5d, Bi 6s and Bi 6p. A shell may have gaps between its marks, so its centre is a mean and needn't be a level. Weight in a distant band can pull a mark far out, and the centre too.", "Densities of states are of both spins, and are converged to about 5%, except beside narrow peaks and in dips. Those at the Fermi level are averaged over about 0.1 eV, so beside a steep edge they take in its tail.", "The rest of the states lies in shells that aren't named, such as most elements' outer s, or in no orbital, as between the atoms. Most metals' empty p shells aren't projected on, so their neighbours' counts and shares take in part of that weight.", "The d shell of La is wide enough to take in part of the neighbours' states, so its weight in the filled states and at the Fermi level can be too high.", "The f shell of La is empty in the free atom, so its count is mixed in from other states, and its weight in the filled states and at the Fermi level depends much on the projection.", "These states are calculated without spin–orbit coupling, which would split Bi 6p.", "The remaining notes are on the crystal's structure and ground state.", "r²SCAN puts the magnetic metals Cr, Fe and Co too low in energy beside many of their compounds, so one that has been made can seem unstable, most of all where that element is among its competing phases."], "caution": "The crystal's structure or ground state is in some doubt; see the notes after the results.", "structure": {"cell": {"a": 10.33}, "sites": [["La", "24e", 0.2516, 0, 0], ["Fe", "4a", 0, 0, 0], ["Bi", "8c", 0.25, 0.25, 0.25]], "relaxed_in": "r²SCAN+rVV10", "starting_structure": "a calculated one from the Alexandria database"}, "values": {"filled_shells": {"La 5d": {"electrons_per_atom": 2.3, "centre_eV": -1.82, "lower_mark_eV": -3.6, "upper_mark_eV": -0.3}, "La 4f": {"electrons_per_atom": 0.2, "centre_eV": -1.54, "lower_mark_eV": -2.8, "upper_mark_eV": -0.2}, "Fe 3d": {"electrons_per_atom": 6.9, "centre_eV": -2.14, "lower_mark_eV": -2.7, "upper_mark_eV": -1.5}, "Bi 6s": {"electrons_per_atom": 1.6, "centre_eV": -11.07, "lower_mark_eV": -11.2, "upper_mark_eV": -11.0}, "Bi 6p": {"electrons_per_atom": 3.6, "centre_eV": -2.74, "lower_mark_eV": -3.5, "upper_mark_eV": -1.9}}, "states_at_the_fermi_level_per_eV_per_atom": 0.59, "mean_states_per_eV_per_atom_in_ranges_from_the_fermi_level": {"−1.5 to 0 eV": 0.58, "−0.3 to 0 eV": 0.65, "0 to 0.3 eV": 1.06, "0 to 1.5 eV": 1.48}, "shares_at_the_fermi_level_percent": {"La 5d": 73, "La 4f": 10, "Fe 3d": 4, "Bi 6p": 3, "the rest": 10}, "states_at_the_fermi_level_per_eV_per_atom_of_its_element": {"La 5d": 0.65, "La 4f": 0.085, "Fe 3d": 0.2, "Bi 6s": 0.009, "Bi 6p": 0.089}}, "ground_state": {"method": "r²SCAN+rVV10", "program": "our DFT code", "energy_above_hull_meV_per_atom": 94, "magnetic_order": "none"}, "notes_on_the_results": {"notes": ["Within 1.5 eV of the Fermi level the density of states, per eV and atom and averaged over about 0.1 eV, is highest (1.88) at +1.15 eV. Within 1.5 eV of the Fermi level it is lowest (0.25) at the lower end of that range.", "The remaining notes are on the crystal's structure and ground state.", "Another structure of this formula, one built by analogy in space group Amm2, lies 10 meV per atom below the crystal."]}, "run_times": {"this_property": ["Our DFT code, r²SCAN+rVV10 single point with density of states (9 atoms, 6×6×6 k-mesh, 11×11×11 k-mesh for the density of states): 15 s on 16 vCPUs (AMD EPYC)."]}}